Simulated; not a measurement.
{"formula": "Pb5O4(SO4)", "space_group": "P2_1/c", "property": "orbital make-up of the electronic states", "method": {"name": "r²SCAN, with Löwdin's projections of the states", "program": "our DFT code", "known_error": "In our tests on 61 crystals, our DFT code and VASP agreed within 0.05 eV on a centre and 1 point on a share nine times in ten, but another choice of orbitals often changes a share by 10 to 60% of itself, and typically moves a centre by 0.1 eV, or by 0.3 for an early metal's d and 0.7 for a metal's p."}, "notes": ["Our DFT code projects the states on free atoms' orbitals, made orthogonal by Löwdin's method, and our own script averages over energy, so counts and shares are approximate.", "A shell's centre is the mean energy of the middle 80% of its filled states, over all its element's atoms, and its marks are the means around their 10% and 90% points. Its count includes its share of the bonds, so a formally empty shell has one too.", "What a shell has below the lowest energy that is counted, as in the 2s bands of N, O and F, is left out, so its count can be short.", "Energies are from the valence-band top, and states are counted down to −12 eV, or −17 for Pb 6s. A shell may have gaps between its marks, so its centre is a mean and needn't be a level. Weight in a distant band can pull a mark far out, and the centre too.", "The shares of the highest filled and the lowest empty state are means over any states that are degenerate with them. Those within 0.3 eV can differ, since a flatter band nearby can outweigh that state.", "The rest of the states lies in shells that aren't named, such as most elements' outer s, or in no orbital, as between the atoms.", "These states are calculated without spin–orbit coupling, which would split Pb 6p.", "The remaining notes are on the crystal's structure and ground state.", "The gap in r²SCAN is typically 20 to 30% too narrow, by our tests.", "With spin–orbit coupling a gap in r²SCAN is usually too narrow, so it needn't be nearer the real one than the gap without."], "caution": "The crystal's structure or ground state is in some doubt; see the notes after the results.", "structure": {"cell": {"a": 7.324, "b": 11.988, "c": 11.62, "beta": 91.23}, "sites": [["Pb", "4e", 0.1039, 0.2382, 0.3824], ["Pb", "4e", 0.1226, 0.5901, 0.8925], ["Pb", "4e", 0.1363, 0.5856, 0.3804], ["Pb", "4e", 0.3764, 0.7484, 0.6184], ["Pb", "4e", 0.3772, 0.0618, 0.6156], ["S", "4e", 0.3579, 0.0988, 0.1527], ["O", "4e", 0.1331, 0.7325, 0.4929], ["O", "4e", 0.1319, 0.0841, 0.4902], ["O", "4e", 0.1422, 0.668, 0.2107], ["O", "4e", 0.2025, 0.1757, 0.1259], ["O", "4e", 0.3244, -0.0104, 0.0993], ["O", "4e", 0.3741, 0.0863, 0.2808], ["O", "4e", 0.3904, 0.5946, 0.005], ["O", "4e", 0.4709, 0.6514, 0.3887]], "relaxed_in": "r²SCAN", "starting_structure": "a measured one from the Crystallography Open Database"}, "values": {"filled_shells": {"Pb 6s": {"electrons_per_atom": 1.7, "centre_eV": -5.62, "lower_mark_eV": -7.6, "upper_mark_eV": -0.7}, "Pb 6p": {"electrons_per_atom": 1.1, "centre_eV": -2.37, "lower_mark_eV": -5.4, "upper_mark_eV": -0.5}, "S 3p": {"electrons_per_atom": 1.2, "centre_eV": -6.63, "lower_mark_eV": -7.4, "upper_mark_eV": -4.7}, "O 2p": {"electrons_per_atom": 4.9, "centre_eV": -2.79, "lower_mark_eV": -6.9, "upper_mark_eV": -0.7}}, "shares_within_0.3_eV_of_the_valence_band_top_percent": {"O 2p": 62, "Pb 6s": 22, "Pb 6p": 14, "the rest": 2}, "shares_within_0.3_eV_of_the_conduction_band_bottom_percent": {"Pb 6p": 73, "O 2p": 8, "Pb 6s": 4, "the rest": 14}, "shares_of_the_highest_filled_state_percent": {"O 2p": 62, "Pb 6s": 23, "Pb 6p": 13, "the rest": 2}, "shares_of_the_lowest_empty_state_percent": {"Pb 6p": 75, "O 2p": 5, "Pb 6s": 2, "the rest": 18}}, "ground_state": {"method": "r²SCAN", "program": "our DFT code", "energy_above_hull_meV_per_atom": 0, "magnetic_order": "none"}, "notes_on_the_results": {"notes": ["The remaining notes are on the crystal's structure and ground state.", "The ground state's band edges weren't searched for again with spin–orbit coupling, so its gap with that may be too wide."]}, "run_times": {"this_property": ["Our DFT code, r²SCAN single point with density of states (56 atoms, 36 k-points, 200-point k-mesh for the density of states): 3.9 min on 16 vCPUs (AMD EPYC)."]}}